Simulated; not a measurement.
{"material": "amorphous Si₀.₇Al₀.₃O₁.₈₅ on monolayer MoTe₂", "family": "amorphous insulators on monolayer channels", "design": {"channel": "MoTe2", "host": "Si", "guest": "Al", "share": 0.3, "nitrogen": 0}, "what": "one cell of amorphous Si₀.₇Al₀.₃O₁.₈₅", "formula": "Al12O74Si28", "method": "Quenched from the melt with the learned potential PET-MAD, which also gave the vibrations, and relaxed with its cell in r²SCAN (our DFT code). The gap with vibrations is from one snapshot, so its difference from the gap at rest is noisy. A gap is at Γ. It passes over one filled level for every 20 anions, and up to as many empty ones that are spread over fewer than ten atoms. The optical permittivity is from r²SCAN in VASP.", "check_against_measurements": {"summary": "This method failed its check, against 20 barriers for holes by photoemission on MoS₂ and WS₂ of one or more layers. A change of insulator was 1.31 eV off (root mean square), where 0.5 was allowed and predicting no change gives 1.28. The values were 1.0 eV off, and the worst, one each of TiO₂ and ZnO, 2.5 eV. Three changes of channel on silica were 0.95 eV off, against 0.57. Six conduction edges by internal photoemission were from 0.4 eV too low to 1.4 eV too high. These figures are from before hydrogen was tethered to the anions in the melt. The channel's gap, which the barrier for electrons subtracts, is unchecked, as are the density, the permittivity and the bonds.", "properties": {}}, "caveats": ["By our own rule, a cell is partly crystallised if its cations' strongest Bragg peak is over half a perfect crystal's. Glassy ones have 0.15 to 0.4 of it, and some lie between.", "The hybrid's gaps of these glasses can miss those of real films by about 2 eV either way. Silica's is 9.9 eV against a measured 8.9 (Afanas'ev and Stesmans, 2000)."], "quench_ps": 13.8, "partly_crystallised": false, "density_g_cm3": 2.301, "optical_permittivity_zz": 2.225, "gap_ev": {"r2scan": 5.11, "hse06": 6.203, "dielectric_dependent_pbe0": 9.011, "dielectric_dependent_pbe0_with_vibrations": 8.686}, "cations": {"Al": {"anions_around": 4.0, "median_bond_angstrom": 1.743}, "Si": {"anions_around": 4.0, "median_bond_angstrom": 1.614}}, "largest_force_left_ev_angstrom": 0.025, "structure_from_learned_potential": {"lattice_angstrom": [[11.864, 0.0, 0.0], [0.0, 11.864, 0.0], [0.0, 0.0, 11.864]], "sites_fractional": [["O", 0.2311, 0.1163, 0.4699], ["O", 0.0194, 0.174, 0.4753], ["O", 0.7531, 0.4648, 0.4441], ["O", 0.799, 0.1317, 0.4854], ["Si", 0.0159, 0.0535, 0.0159], ["Si", 0.9714, 0.8398, 0.4613], ["Al", 0.1264, 0.7504, 0.6606], ["Si", 0.6704, 0.2507, 0.1545], ["O", 0.368, 0.8569, 0.1869], ["O", 0.951, 0.1437, 0.943], ["O", 0.6736, 0.9232, 0.7815], ["Si", 0.6427, 0.6243, 0.9486], ["O", 0.4006, 0.5105, 0.5171], ["O", 0.0279, 0.4358, 0.2454], ["O", 0.8174, 0.1264, 0.7309], ["Si", 0.8447, 0.8656, 0.0567], ["Al", 0.3079, 0.5617, 0.6157], ["O", 0.2833, 0.6632, 0.1383], ["O", 0.3735, 0.0385, 0.3208], ["Al", 0.5866, 0.6322, 0.2147], ["O", 0.1116, 0.1037, 0.1001], ["Si", 0.1723, 0.2156, 0.1561], ["O", 0.4087, 0.1728, 0.7388], ["Si", 0.8306, 0.0491, 0.2182], ["O", 0.5511, 0.6327, 0.0633], ["O", 0.2233, 0.5248, 0.3068], ["Si", 0.3067, 0.6251, 0.2726], ["O", 0.965, 0.5237, 0.8527], ["O", 0.5203, 0.3497, 0.8015], ["O", 0.9227, 0.0958, 0.3036], ["O", 0.5341, 0.2261, 0.1588], ["O", 0.125, 0.8311, 0.1718], ["O", 0.7537, 0.3279, 0.6215], ["Si", 0.094, 0.4261, 0.5569], ["O", 0.1879, 0.4895, 0.6284], ["O", 0.7019, 0.1363, 0.9087], ["O", 0.9068, 0.9917, 0.1046], ["O", 0.6699, 0.7533, 0.9235], ["O", 0.4323, 0.2127, 0.9566], ["Si", 0.4164, 0.2704, 0.8363], ["Si", 0.6661, 0.8788, 0.2283], ["Si", 0.7469, 0.8236, 0.8349], ["O", 0.5596, 0.9598, 0.2421], ["Si", 0.4258, 0.1826, 0.0881], ["O", 0.2882, 0.7219, 0.3676], ["O", 0.8186, 0.532, 0.6542], ["O", 0.7456, 0.5474, 0.9833], ["O", 0.2651, 0.708, 0.5922], ["Si", 0.1323, 0.8361, 0.8989], ["O", 0.9507, 0.9685, 0.4972], ["Si", 0.303, 0.4833, 0.8579], ["Si", 0.0664, 0.5834, 0.9168], ["Si", 0.4285, 0.9737, 0.2127], ["O", 0.1097, 0.8082, 0.5071], ["O", 0.0744, 0.5345, 0.0455], ["O", 0.7162, 0.8735, 0.1002], ["O", 0.8362, 0.3445, 0.8487], ["Si", 0.2476, 0.789, 0.4782], ["Al", 0.6837, 0.0657, 0.7852], ["O", 0.1519, 0.8461, 0.7647], ["Si", 0.4832, 0.1707, 0.6243], ["Si", 0.0838, 0.5289, 0.3238], ["O", 0.9955, 0.3849, 0.64], ["Al", 0.7559, 0.1843, 0.6114], ["O", 0.3799, 0.5333, 0.7462], ["O", 0.0509, 0.5116, 0.4542], ["O", 0.3099, 0.9069, 0.4869], ["Si", 0.4978, 0.419, 0.5149], ["O", 0.163, 0.3286, 0.4866], ["O", 0.974, 0.8423, 0.327], ["O", 0.4751, 0.2953, 0.5654], ["Si", 0.7371, 0.4517, 0.5781], ["Al", 0.7956, 0.4101, 0.9852], ["O", 0.5804, 0.581, 0.8389], ["O", 0.4186, 0.0474, 0.0993], ["Al", 0.9119, 0.4346, 0.7504], ["O", 0.9096, 0.385, 0.0693], ["O", 0.6938, 0.3265, 0.0479], ["O", 0.707, 0.3091, 0.2753], ["O", 0.5954, 0.4783, 0.6083], ["Si", 0.1406, 0.2094, 0.4266], ["Al", 0.8322, 0.1927, 0.869], ["Si", 0.3389, 0.0374, 0.4516], ["Al", 0.2533, 0.8125, 0.1095], ["Al", 0.4063, 0.5953, 0.0786], ["Si", 0.9187, 0.0903, 0.442], ["O", 0.6139, 0.1359, 0.6585], ["O", 0.2505, 0.8281, 0.9661], ["O", 0.8471, 0.8704, 0.9226], ["O", 0.5515, 0.4092, 0.3931], ["Al", 0.8825, 0.6773, 0.6456], ["O", 0.1471, 0.2157, 0.2905], ["O", 0.7697, 0.9474, 0.2873], ["Si", 0.0301, 0.4203, 0.1086], ["O", 0.1869, 0.5507, 0.8555], ["O", 0.4384, 0.0787, 0.535], ["O", 0.8898, 0.7509, 0.517], ["O", 0.6727, 0.5241, 0.2458], ["O", 0.0634, 0.9455, 0.9497], ["Al", 0.5275, 0.4843, 0.7526], ["O", 0.3075, 0.2264, 0.1407], ["O", 0.8015, 0.7467, 0.7412], ["O", 0.0436, 0.6491, 0.2746], ["O", 0.9152, 0.7711, 0.125], ["Si", 0.6759, 0.4257, 0.3355], ["O", 0.0609, 0.7199, 0.9237], ["O", 0.4375, 0.5874, 0.2387], ["Si", 0.0161, 0.7705, 0.2197], ["O", 0.1232, 0.3223, 0.0891], ["O", 0.7444, 0.1338, 0.1605], ["O", 0.3013, 0.3481, 0.8385], ["O", 0.0223, 0.6576, 0.6758], ["O", 0.3717, 0.5093, 0.9715], ["O", 0.6324, 0.756, 0.2703]]}, "structure_after_r2scan": {"lattice_angstrom": [[11.803, 0.116, 0.12], [0.116, 12.051, 0.14], [0.12, 0.14, 11.645]], "sites_fractional": [["O", 0.2239, 0.1127, 0.4765], ["O", 0.0104, 0.1725, 0.4772], ["O", 0.7613, 0.4637, 0.4386], ["O", 0.7914, 0.1288, 0.4843], ["Si", 0.0134, 0.0519, 0.0145], ["Si", 0.9706, 0.8419, 0.46], ["Al", 0.121, 0.746, 0.66], ["Si", 0.6698, 0.2503, 0.1571], ["O", 0.3612, 0.866, 0.1805], ["O", 0.9467, 0.1436, 0.9433], ["O", 0.6739, 0.9285, 0.7803], ["Si", 0.6464, 0.6246, 0.944], ["O", 0.4037, 0.5135, 0.5123], ["O", 0.042, 0.4346, 0.2507], ["O", 0.8149, 0.1303, 0.7326], ["Si", 0.841, 0.8674, 0.055], ["Al", 0.3084, 0.5608, 0.6138], ["O", 0.2905, 0.668, 0.1388], ["O", 0.3677, 0.0381, 0.3218], ["Al", 0.5938, 0.6285, 0.2124], ["O", 0.1091, 0.0993, 0.0978], ["Si", 0.1689, 0.2079, 0.1543], ["O", 0.4023, 0.1824, 0.738], ["Si", 0.8252, 0.0443, 0.2197], ["O", 0.554, 0.6306, 0.0605], ["O", 0.2265, 0.5358, 0.3137], ["Si", 0.3124, 0.6315, 0.2766], ["O", 0.9668, 0.5231, 0.858], ["O", 0.5193, 0.3527, 0.7976], ["O", 0.9188, 0.0907, 0.3013], ["O", 0.5319, 0.2341, 0.1632], ["O", 0.1225, 0.8242, 0.1633], ["O", 0.7555, 0.3277, 0.6191], ["Si", 0.0971, 0.4231, 0.5583], ["O", 0.1951, 0.4806, 0.6257], ["O", 0.6975, 0.1373, 0.9136], ["O", 0.902, 0.9894, 0.1029], ["O", 0.6665, 0.7537, 0.921], ["O", 0.4357, 0.2162, 0.9571], ["Si", 0.4147, 0.2762, 0.8362], ["Si", 0.6653, 0.8724, 0.2328], ["Si", 0.7451, 0.8256, 0.8318], ["O", 0.5529, 0.9431, 0.2596], ["Si", 0.4302, 0.1823, 0.0905], ["O", 0.2944, 0.7302, 0.3677], ["O", 0.819, 0.5302, 0.6531], ["O", 0.7509, 0.5495, 0.9809], ["O", 0.2626, 0.7051, 0.5933], ["Si", 0.127, 0.8344, 0.8964], ["O", 0.9469, 0.9672, 0.4984], ["Si", 0.3042, 0.4881, 0.8595], ["Si", 0.0671, 0.585, 0.9181], ["Si", 0.428, 0.9725, 0.2152], ["O", 0.1091, 0.8097, 0.506], ["O", 0.0821, 0.5312, 0.0472], ["O", 0.711, 0.8782, 0.0992], ["O", 0.8379, 0.3462, 0.853], ["Si", 0.2493, 0.7927, 0.4808], ["Al", 0.6824, 0.0685, 0.7891], ["O", 0.1404, 0.8447, 0.7588], ["Si", 0.4802, 0.1748, 0.6224], ["Si", 0.086, 0.5324, 0.3263], ["O", 0.9995, 0.3835, 0.6467], ["Al", 0.7525, 0.1869, 0.6109], ["O", 0.3829, 0.5361, 0.7453], ["O", 0.0504, 0.5126, 0.459], ["O", 0.3105, 0.9076, 0.4953], ["Si", 0.5014, 0.4213, 0.5107], ["O", 0.1578, 0.3237, 0.4839], ["O", 0.9768, 0.8466, 0.3235], ["O", 0.478, 0.2972, 0.5581], ["Si", 0.7413, 0.451, 0.5753], ["Al", 0.8001, 0.4131, 0.9904], ["O", 0.5875, 0.5796, 0.8337], ["O", 0.4402, 0.0493, 0.1012], ["Al", 0.9149, 0.4371, 0.7554], ["O", 0.9108, 0.3924, 0.0807], ["O", 0.6984, 0.3256, 0.0481], ["O", 0.7124, 0.3061, 0.2765], ["O", 0.5981, 0.4781, 0.6038], ["Si", 0.134, 0.2057, 0.429], ["Al", 0.8267, 0.196, 0.8714], ["Si", 0.3354, 0.0375, 0.4566], ["Al", 0.2543, 0.8129, 0.103], ["Al", 0.4109, 0.5938, 0.08], ["Si", 0.9139, 0.0884, 0.4422], ["O", 0.6104, 0.1393, 0.6602], ["O", 0.2487, 0.826, 0.9568], ["O", 0.8451, 0.8693, 0.9184], ["O", 0.5582, 0.4155, 0.387], ["Al", 0.8806, 0.6741, 0.6432], ["O", 0.1403, 0.2074, 0.2904], ["O", 0.7668, 0.9417, 0.2902], ["Si", 0.0353, 0.4192, 0.1126], ["O", 0.1892, 0.5594, 0.8511], ["O", 0.4346, 0.0831, 0.5363], ["O", 0.8899, 0.751, 0.5138], ["O", 0.6838, 0.5202, 0.2344], ["O", 0.0595, 0.9443, 0.948], ["Al", 0.5303, 0.4864, 0.7509], ["O", 0.3051, 0.2134, 0.141], ["O", 0.7985, 0.7472, 0.7375], ["O", 0.0359, 0.6481, 0.2752], ["O", 0.9094, 0.7719, 0.1258], ["Si", 0.6852, 0.425, 0.33], ["O", 0.0571, 0.7195, 0.9266], ["O", 0.4434, 0.5894, 0.2423], ["Si", 0.013, 0.7692, 0.2175], ["O", 0.1217, 0.3162, 0.0862], ["O", 0.7369, 0.1299, 0.1643], ["O", 0.2997, 0.3552, 0.8435], ["O", 0.0201, 0.6523, 0.6754], ["O", 0.3723, 0.5114, 0.9741], ["O", 0.6424, 0.7466, 0.2698]]}, "run_times": ["r²SCAN and HSE06 on the channel in our DFT code, 2 runs (3 to 12 atoms): 17 to 235 s each on 16 vCPUs (AMD EPYC, Intel Xeon).", "melt, quench and vibrations of the glass with PET-MAD, 6 runs (114 atoms): 998 to 3,211 s each on 4 vCPUs (AMD EPYC, Intel Xeon).", "r²SCAN relaxation of the glass in our DFT code, 6 runs (114 atoms): 89 to 119 s each on 16 vCPUs (AMD EPYC).", "levels of the glass in our DFT code, once with HSE06 and twice with dielectric-dependent PBE0, 6 runs (114 atoms): 182 to 553 s each on 16 vCPUs (AMD EPYC).", "melt and quench of the film with PET-MAD, 16 runs (166 atoms): 1,006 to 2,527 s each on 4 vCPUs (AMD EPYC, Intel Xeon).", "relaxation of the sheet on the film with PET-MAD and D3, 16 runs (202 atoms): 273 to 831 s each on 4 vCPUs (AMD EPYC, Intel Xeon).", "r²SCAN+rVV10 relaxation of the stack in our DFT code, 16 runs (202 atoms): 99 to 163 s each on 16 vCPUs (AMD EPYC, Intel Xeon)."]}